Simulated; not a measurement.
{"formula": "C12H11Br2NO2", "space_group": "P-1", "property": "refractive index and optical absorption", "method": {"name": "r²SCAN+rVV10 by independent particles, moved to HSE06's gap, without excitons, local fields, phonons or spin–orbit coupling", "program": "dft", "known_error": "In our tests on three crystals of molecules or rare-gas atoms the refractive index was 6 to 9% too high, partly because their relaxed cells are denser than the measured ones."}, "notes": ["Local fields, which are strong in a molecule or a molecular ion, would lower the index most along its bonds, and can halve the birefringence, though they hardly changed a carbonate's.", "The onsets rest on HSE06's gap, which is too narrow in such crystals, and leave out excitons, which lower a real edge and so take back much of that error, or reverse it. In our two tests, that gap lay 0.3 and 0.4 eV above the measured edge of absorption.", "Coordinates of k are in the reciprocal axes of the conventional cell.", "The remaining notes are on the crystal's structure and ground state.", "In a crystal of molecules, the gap in r²SCAN+rVV10 was typically 35 to 45% narrower than by G₀W₀ in our tests."], "structure": {"cell": {"a": 7.241, "b": 7.599, "c": 11.144, "alpha": 92.63, "beta": 99.4, "gamma": 103.56}, "sites": [["C", "2i", 0.0999, 0.2881, 0.1792], ["C", "2i", 0.1706, 0.48, 0.2157], ["C", "2i", 0.1903, 0.3512, 0.9842], ["C", "2i", 0.1998, 0.2751, 0.871], ["C", "2i", 0.22, 0.1284, 0.6319], ["C", "2i", 0.2403, 0.6053, 0.1396], ["C", "2i", 0.2512, 0.5384, 0.0191], ["C", "2i", 0.2771, 0.3872, 0.7853], ["C", "2i", 0.2887, 0.0897, 0.5146], ["C", "2i", 0.3055, 0.8047, 0.1747], ["C", "2i", 0.3231, 0.6506, 0.9316], ["C", "2i", 0.3355, 0.5771, 0.8195], ["H", "2i", 0.0621, 0.0937, 0.6191], ["H", "2i", 0.1437, 0.1299, 0.8491], ["H", "2i", 0.2435, 0.9443, 0.4867], ["H", "2i", 0.2186, 0.8774, 0.1154], ["H", "2i", 0.2291, 0.1609, 0.4407], ["H", "2i", 0.2944, 0.8385, 0.2686], ["H", "2i", 0.2674, 0.0437, 0.7013], ["H", "2i", 0.3362, 0.4068, 0.6146], ["H", "2i", 0.3694, 0.7964, 0.9526], ["H", "2i", 0.4463, 0.1315, 0.5285], ["H", "2i", 0.4554, 0.8551, 0.1635], ["O", "2i", 0.029, 0.1704, 0.2395], ["O", "2i", 0.1146, 0.2331, 0.062], ["N", "2i", 0.2977, 0.318, 0.6762], ["Br", "2i", 0.1577, 0.5441, 0.38], ["Br", "2i", 0.4348, 0.7325, 0.7045]], "relaxed_in": "r²SCAN+rVV10", "starting_structure": "a measured one from the Crystallography Open Database"}, "values": {"refractive_index_at_long_wavelengths": 1.89, "electronic_permittivity": 3.64, "refractive_index_at_589_nm": 2.0, "refractive_index_at_589_nm_by_polarisation": {"at 22° from a": 1.59, "nearly perpendicular to the ac plane": 1.92, "at 14° from c": 2.51}, "birefringence_at_long_wavelengths": 0.668, "birefringence_at_589_nm": 0.917, "abbe_number": 7.4, "onset_of_direct_absorption_at_1_per_μm_eV": 2.99, "onset_above_band_gap_eV": 0.13, "onset_of_direct_absorption_at_10_per_μm_eV": 3.18, "direct_absorption_at_589_nm_per_μm": 0, "efficiency_of_an_ideal_solar_cell_0.5_μm_thick_by_direct_absorption_percent": 4.3}, "ground_state": {"method": "r²SCAN+rVV10", "program": "dft", "energy_above_hull_meV_per_atom": 248, "magnetic_order": "none"}, "notes_on_the_results": {"notes": ["Every transition is moved up by 0.64 eV, which makes the least direct gap 2.86 eV, as in HSE06. That is also its band gap.", "The transition across r²SCAN+rVV10's least direct gap, at the zone-boundary point k = (0.5, 0, 0), is forbidden or nearly so: its Kane energy 2|p|²/m is under 0.01 eV. The first transition at that point whose mean Kane energy is 1 eV or more lies 0.33 eV higher.", "Some polarisation reaches 1 per μm at 2.93 eV, but from 3.71 to 3.96 eV none does, and only at 4.14 eV do they all. The first polarisation lies at 35° from c and the last nearly perpendicular to the ab plane, 51° apart. In between, the strongest absorption falls back to 0.00 per μm, at 3.84 eV.", "Up to 10 eV, the mean ε₂, smoothed by 0.1 eV, has 7 peaks, of which the lowest in energy and the most prominent are 9.0 at 3.3 eV, 2.4 at 5.6 eV, 1.9 at 6.1 eV and 2.8 at 8.9 eV.", "The mean indices, the absorption, its onsets and the efficiency are from n and k averaged over the three principal polarisations, whose permittivities are the eigenvalues of the complex tensor. The electronic permittivity is the mean of those eigenvalues in the static limit, and so needn't be the mean index squared.", "Sunlight (AM1.5G) offers 2.7 mA/cm² above the band gap of 2.86 eV, of which a film 500 nm thick on a mirror, with no reflection at its front, absorbs 1.8. With only the radiative loss of a perfect absorber with that gap, a film's efficiency would be 4.3%.", "At photon energies where a polarisation has a negative ε₁ and an ε₂ under 0.05, it reflects light and hardly absorbs it, so its k counts as zero in the absorption, the onsets and the efficiency. That holds for a uniform film, and for these smeared lines, which have no far tails. Lines with tails could absorb much of that light, and so could a film of very fine grains, unless all three ε₁ are negative. Counting that k would raise the efficiency from 4.3 to 4.6%. Part of the solar current comes from photon energies at which a polarisation has a negative ε₁, and a flat face would reflect over 90% of its light. Leaving those k out would lower the efficiency from 4.3 to 3.6%.", "The remaining notes are on the crystal's structure and ground state.", "Its volume ends 7% smaller than in the measured structure from which it began. The calculation leaves out thermal and zero-point expansion."]}, "run_times": {"this_property": ["HSE06 single point with band energies (56 atoms, 18 k-points, bands at 6 k-points): 57 s on 32 vCPUs (Intel Xeon).", "r²SCAN+rVV10 single point with independent-particle optics (56 atoms, 36 k-points, 18-point k-mesh for the optics, 229 bands, k·p interpolation between the k-points): 34 s on 16 vCPUs (AMD EPYC).", "r²SCAN+rVV10 single point with independent-particle optics (56 atoms, 36 k-points, 1 k-point for the optics, 74 empty bands): 18 s on 16 vCPUs (AMD EPYC).", "Together these used 44 vCPU-minutes."]}}